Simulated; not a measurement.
{"formula": "AgGaCr4S8", "space_group": "F-43m", "property": "Bader charges", "method": {"name": "r²SCAN, with Bader's analysis of the density", "program": "our DFT code", "known_error": "In our tests on over 100 crystals, our DFT code's and VASP's mean charges of an element differed by 0.01 e in the median, and by about 0.3 e at most, in perchlorates, where our DFT code's match a calculation with all the electrons."}, "notes": ["Sites are numbered by element in the order of the structure's list, and are given only where an element's atoms differ by 0.05 e or more.", "A Bader charge is not an oxidation state: in a salt it's usually smaller, and in an alloy it also counts how the atoms share the space.", "Our own script averages the atoms' charges, and gives any maximum of the density on a bond between two like atoms of a non-metal or metalloid to those atoms.", "The remaining notes are on the crystal's structure and ground state.", "r²SCAN can choose the wrong magnetic order, or give one to a crystal that really has none."], "caution": "The crystal's structure or ground state is in some doubt; see the notes after the results.", "structure": {"cell": {"a": 10.099}, "sites": [["Ag", "4a", 0, 0, 0], ["Ga", "4c", 0.25, 0.25, 0.25], ["Cr", "16e", 0.6283, 0.6283, 0.6283], ["S", "16e", 0.3829, 0.3829, 0.3829], ["S", "16e", 0.8608, 0.8608, 0.8608]], "relaxed_in": "r²SCAN", "starting_structure": "a calculated one, made by putting other elements into a structure from the Materials Project or the Crystallography Open Database and relaxing it with the learned potential PET-OMat"}, "values": {"mean_charges_e": {"Ag": 0.46, "Ga": 1.33, "Cr": 1.41, "S": -0.93}, "charges_of_unlike_sites_e": {"S1": -1.0, "S2": -0.86}, "mean_basin_volumes_Å3": {"Ag": 20.4, "Ga": 13.3, "Cr": 9.8, "S": 23.1}}, "ground_state": {"method": "r²SCAN", "program": "our DFT code", "energy_above_hull_meV_per_atom": 0, "magnetic_order": "antiferromagnetic"}, "notes_on_the_results": {"notes": ["The remaining notes are on the crystal's structure and ground state.", "In its magnetic order, a distortion strains the crystal by up to 0.2%, which is averaged out in the structure that is given.", "Without a U, the gap in r²SCAN of a compound with moments on an open d shell can be several times too narrow."]}, "run_times": {"this_property": ["Our DFT code, r²SCAN single point with Bader charges (28 atoms, 108 k-points, spin-polarised): 72 s on 16 vCPUs (AMD EPYC)."]}}